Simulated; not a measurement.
{"formula": "Mg5Ga2Sn", "space_group": "I4/mcm", "property": "Bader charges", "method": {"name": "r²SCAN, with Bader's analysis of the density", "program": "our DFT code", "known_error": "In our tests on over 100 crystals, our DFT code's and VASP's mean charges of an element differed by 0.01 e in the median, and by about 0.3 e at most, in perchlorates, where our DFT code's match a calculation with all the electrons."}, "notes": ["A Bader charge is not an oxidation state: in a salt it's usually smaller, and in an alloy it also counts how the atoms share the space.", "Our own script averages the atoms' charges, and gives any maximum of the density on a bond between two like atoms of a non-metal or metalloid to those atoms.", "Electrons between the atoms, as in an electride, count as an atom's unless the density has a maximum there.", "The values leave out spin–orbit coupling."], "structure": {"cell": {"a": 7.097, "c": 13.596}, "sites": [["Mg", "4c", 0, 0, 0], ["Mg", "16l", 0.1701, 0.6701, 0.14], ["Ga", "8h", 0.3733, 0.8733, 0], ["Sn", "4a", 0, 0, 0.25]], "relaxed_in": "r²SCAN", "starting_structure": "a calculated one from the Alexandria database"}, "values": {"mean_charges_e": {"Mg": 1.47, "Ga": -2.29, "Sn": -2.8}, "mean_basin_volumes_Å3": {"Mg": 8.2, "Ga": 37.5, "Sn": 55.1}}, "ground_state": {"method": "r²SCAN", "program": "our DFT code", "energy_above_hull_meV_per_atom": 60, "magnetic_order": "none"}, "run_times": {"this_property": ["Our DFT code, r²SCAN single point with Bader charges (16 atoms, 245 k-points): 37 s on 4 vCPUs (Intel Xeon)."]}}